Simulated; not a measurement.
{"property": "core-level binding energies and their shifts (XPS)", "surface": "bare Mo(110)", "species": "APTES ((3-aminopropyl)triethoxysilane), adsorbed whole. 2 of its O are each bonded to 1 Mo of the surface; its N is bonded to 1 Mo of the surface; 1 of its H is bonded to 1 Mo of the surface.", "structure_from": "r²SCAN+rVV10 in our DFT code relaxed it, after a search with a learned potential. It's the lowest structure found in which the adsorbate stays whole, and its reactions, which may lead lower, weren't searched for. In that functional it lies at -2.80 eV from the clean slab and the free adsorbate.", "series": ["Core levels after adsorption of APTES on the close-packed faces of bare metals, changing the metal", "Core levels after adsorption of APTES on the metals, nitrides and oxides that meet in selective deposition, changing the surface"], "slab": "The slab was cut from the bulk crystal, with 4 atomic layers. The lowest 2 are held at the bulk's places. Its pattern was then repeated in a wider cell. Here its cell has 88 Mo, N, 9 C, Si, 3 O and 23 H in all, on 1.54 nm², which makes 0.65 of the added species per nm².", "definition": "A binding energy is the energy that takes one electron out of that atom's core shell, with the other electrons relaxed and the nuclei held, as in the main line of an X-ray photoelectron spectrum (XPS). It counts from the Fermi level. For a shift from a gas, the clean face's work function is added. A shift is this line less the other, so that a positive one is a higher binding energy. Its initial-state part is the change in the depth of the shell's Kohn–Sham level without a hole, and its final-state part is the rest, which is negative where the hole is better screened. Satellites, multiplets and vibrations are left out.", "method": "Plane-wave PAW DFT in VASP 6.6.1, in r²SCAN, RPBE and PBEsol, all on that one structure, with a cutoff of 450 eV, real-space projectors, Gaussian smearing of 0.15 eV, a shifted 3×3 mesh, and the Coulomb kernel cut off across the vacuum. The PAW files are Mo_sv, N_GW, C, Si_GW, O and H. Each energy is the difference of two self-consistent total energies, with and without the hole (ΔSCF). The hole is spherical and has no spin, and the rest of the core is frozen. The runs have no spin. The electron goes to the Fermi level. Our own classical correction, for a charge and its mirror image with the calculated dipole, takes out the repulsion of the hole's periodic images. Charges are Bader's, from critic2, and count the hole's own. They're only a rough guide to a shift, since a hole makes its atom's basin swell, and the border between two atoms of one element moves easily. So a species' gain of Bader electrons overstates what the hole draws from the slab, most of all where its atom is bonded to the surface. A bond here is a distance within about 0.4 Å of the sum of two covalent radii.", "scale": "The calculation gives only differences, so each functional is made to match one measured line of each element, which no shift depends on: Si 2p3/2 at 107.1 eV in SiH4 gas (our estimate from the 107.3 eV that Ozaki et al., 2016 give for Si 2p, which we take for the doublet's centre); O 1s at 539.9 eV in H2O gas (as given by Ozaki et al., 2016); N 1s at 405.52 eV in NH3 gas (as given by Jana and Herbert, 2023); C 1s at 290.84 eV in CH4 gas (as given by Wang and Chong, 2025); Mo 3d5/2 at 227.9 eV from the Fermi level in molybdenum (as given by the X-Ray Data Booklet).", "known_errors": "Our lab check was on faces of metals, clean and with atoms or small molecules. r²SCAN missed 19 measured shifts of the substrate's own top atoms by 0.07 eV on average, or 20% of their mean size (RPBE by 0.06 eV and PBEsol by 0.06 eV), and by 0.1 at most, and had the right sign in 15 of the 15 of 0.2 eV or more. It missed 34 binding energies by 0.20 eV on average, or 0.05% (RPBE by 0.26 eV and PBEsol by 0.27 eV), and by 0.7 at most. In a change of those from one species or surface to another it missed by 0.29 eV, or 23% of the changes' mean size. That met our own marks. It had no case like this one, with such a species on this sort of substrate, so these values' errors may be larger. On the molecules by which we chose the PAW files, r²SCAN's shifts differed on average from those of all-electron PySCF, whose whole core relaxes, by 0.18 eV for Si (7%; 6 molecules; 0.11 eV in the final-state part alone), 0.03 eV for O (2%; 8 molecules; 0.05 eV in the final-state part alone), 0.04 eV for N (1%; 8 molecules; 0.02 eV in the final-state part alone), 0.05 eV for C (1%; 10 molecules; 0.03 eV in the final-state part alone) and 0.17 eV for Mo (3%; 4 molecules; 0.04 eV in the final-state part alone). In tests on Al, Cu or Ru, a line moved by 0.02 eV on average and 0.07 at most with the holes twice as far apart, at the same coverage (6 holes, in PBEsol); by 0.01 eV on average and 0.02 at most with a finer k-mesh (6 holes, in PBEsol); by 0.04 eV on average and 0.14 at most with a cutoff of 600 eV and exact projectors (6 holes, in r²SCAN). At the top of a tall species the holes' distance moved one by 0.11 eV. No thicker slab of a metal was tested. No shift of a surface species from a free molecule was checked against measurements, and such a one also has the error of the face's vacuum level. The lines are for this coverage, and include the field of the species in the other cells. In three PBEsol tests outside metals, a quarter of the coverage moved a line by 0.14 to 0.37 eV, or 14 to 27% of the species' change to the vacuum level. A line also depends on its structure: bonds 0.02 Å shorter moved one molecule's Hf 4f by 0.22 eV.", "not_calculated": "The lines of 1 further sort of atom in or beside the species.", "substrate": {"about": "Its own lines are of a hole in a supercell of 64 atoms of the bulk crystal, at the slab's calculated lattice. The scales' crystals have lattices of their own, so even a pure metal's line can differ a little from the one that sets its scale.", "binding_energy_eV": {"Mo 3d5/2": {"r²SCAN": 227.9, "RPBE": 227.9, "PBEsol": 227.9}}, "clean_face's_work_function_eV": {"r²SCAN": 4.63, "RPBE": 4.45, "PBEsol": 4.74}, "work_function_with_the_species_in_r²SCAN_eV": 2.9}, "lines": [{"line": "Si 2p3/2", "atom": "Si1", "which_is": "Si in APTES, bonded to 3 O and C", "atoms_like_it_with_itself": 1, "bond_lengths_ang": {"O": [1.66, 1.67, 1.68], "C": [1.87]}, "height_over_the_clean_face's_outermost_heavy_atom_ang": 2.8, "binding_energy_eV": {"r²SCAN": 102.65, "RPBE": 102.52, "PBEsol": 102.47}, "shifts": [{"from": "free APTES's Si bonded to 3 O and C", "eV": {"r²SCAN": 0.44, "RPBE": 0.28, "PBEsol": 0.47}, "initial-state_part_in_r²SCAN_eV": 2.82, "final-state_part_in_r²SCAN_eV": -2.38}], "in_r²SCAN": {"bader_charge_without_and_with_the_hole_e": [2.96, 2.52], "species'_gain_of_bader_electrons_with_the_hole": 0.79, "correction_for_the_hole's_images_already_included_eV": -0.02}}, {"line": "O 1s", "atom": "O2", "which_is": "O in APTES, bonded to C and Si, and to Mo of the surface", "atoms_like_it_with_itself": 2, "bond_lengths_ang": {"C": [1.46], "Si": [1.67], "surface Mo": [2.24]}, "height_over_the_clean_face's_outermost_heavy_atom_ang": 2.3, "binding_energy_eV": {"r²SCAN": 533.07, "RPBE": 532.98, "PBEsol": 533.11}, "shifts": [{"from": "free APTES's O bonded to C and Si", "eV": {"r²SCAN": 0.39, "RPBE": 0.24, "PBEsol": 0.44}, "initial-state_part_in_r²SCAN_eV": 2.94, "final-state_part_in_r²SCAN_eV": -2.55}], "in_r²SCAN": {"bader_charge_without_and_with_the_hole_e": [-1.41, -0.86], "species'_gain_of_bader_electrons_with_the_hole": 0.52, "range_of_the_like_atoms'_initial-state_shifts_from_this_one_eV": [0.0, 0.09], "correction_for_the_hole's_images_already_included_eV": -0.01}}, {"line": "N 1s", "atom": "N3", "which_is": "N in APTES, bonded to 2 H and C, and to Mo of the surface", "atoms_like_it_with_itself": 1, "bond_lengths_ang": {"H": [1.02, 1.02], "C": [1.48], "surface Mo": [2.3]}, "hydrogen_bonds": ["donated to O, 2.21 Å from the H"], "height_over_the_clean_face's_outermost_heavy_atom_ang": 2.4, "binding_energy_eV": {"r²SCAN": 400.15, "RPBE": 400.12, "PBEsol": 400.11}, "shifts": [{"from": "free APTES's N bonded to 2 H and C", "eV": {"r²SCAN": 0.22, "RPBE": 0.06, "PBEsol": 0.24}, "initial-state_part_in_r²SCAN_eV": 3.04, "final-state_part_in_r²SCAN_eV": -2.82}], "in_r²SCAN": {"bader_charge_without_and_with_the_hole_e": [-1.26, -1.31], "species'_gain_of_bader_electrons_with_the_hole": 0.51, "correction_for_the_hole's_images_already_included_eV": -0.01}}, {"line": "C 1s", "atom": "C4", "which_is": "C in APTES, bonded to 2 H, C and Si", "atoms_like_it_with_itself": 1, "bond_lengths_ang": {"H": [1.1, 1.13], "C": [1.54], "Si": [1.87]}, "height_over_the_clean_face's_outermost_heavy_atom_ang": 2.9, "binding_energy_eV": {"r²SCAN": 284.82, "RPBE": 284.81, "PBEsol": 284.85}, "shifts": [{"from": "free APTES's C bonded to 2 H, C and Si", "eV": {"r²SCAN": -0.01, "RPBE": -0.17, "PBEsol": 0.02}, "initial-state_part_in_r²SCAN_eV": 2.65, "final-state_part_in_r²SCAN_eV": -2.66}], "in_r²SCAN": {"bader_charge_without_and_with_the_hole_e": [-0.78, -1.38], "species'_gain_of_bader_electrons_with_the_hole": 0.62, "correction_for_the_hole's_images_already_included_eV": -0.01}}, {"line": "O 1s", "atom": "O5", "which_is": "O in APTES, bonded to C and Si", "atoms_like_it_with_itself": 1, "bond_lengths_ang": {"C": [1.42], "Si": [1.66]}, "height_over_the_clean_face's_outermost_heavy_atom_ang": 4.4, "doubt": "With a hole in every cell the work function is under 2 eV, so the species probably draws too many electrons. In one such test, putting the holes twice as far apart cut those by 30%, and the line by 0.11 eV. The hole draws much of an electron from the slab, although it lies over 4 Å above the surface. That state may be weak in a spectrum, whose main line would then lie higher.", "binding_energy_eV": {"r²SCAN": 533.02, "RPBE": 532.92, "PBEsol": 533.02}, "shifts": [{"from": "free APTES's O bonded to C and Si", "eV": {"r²SCAN": 0.34, "RPBE": 0.18, "PBEsol": 0.35}, "initial-state_part_in_r²SCAN_eV": 1.92, "final-state_part_in_r²SCAN_eV": -1.58}], "in_r²SCAN": {"bader_charge_without_and_with_the_hole_e": [-1.4, -0.8], "species'_gain_of_bader_electrons_with_the_hole": 0.52, "correction_for_the_hole's_images_already_included_eV": -0.12}}, {"line": "C 1s", "atom": "C6", "which_is": "C in APTES, bonded to 2 H, N and C", "atoms_like_it_with_itself": 1, "bond_lengths_ang": {"H": [1.09, 1.11], "N": [1.48], "C": [1.52]}, "height_over_the_clean_face's_outermost_heavy_atom_ang": 3.0, "binding_energy_eV": {"r²SCAN": 286.27, "RPBE": 286.2, "PBEsol": 286.18}, "shifts": [{"from": "free APTES's C bonded to 2 H, N and C", "eV": {"r²SCAN": -0.03, "RPBE": -0.22, "PBEsol": -0.05}, "initial-state_part_in_r²SCAN_eV": 2.48, "final-state_part_in_r²SCAN_eV": -2.51}], "in_r²SCAN": {"bader_charge_without_and_with_the_hole_e": [0.4, -0.75], "species'_gain_of_bader_electrons_with_the_hole": 0.53, "correction_for_the_hole's_images_already_included_eV": -0.01}}, {"line": "C 1s", "atom": "C7", "which_is": "C in APTES, bonded to 2 H, O and C", "atoms_like_it_with_itself": 3, "bond_lengths_ang": {"H": [1.09, 1.1], "O": [1.47], "C": [1.5]}, "height_over_the_clean_face's_outermost_heavy_atom_ang": 3.2, "binding_energy_eV": {"r²SCAN": 286.64, "RPBE": 286.53, "PBEsol": 286.52}, "shifts": [{"from": "free APTES's C bonded to 2 H, O and C", "eV": {"r²SCAN": -0.6, "RPBE": -0.79, "PBEsol": -0.61}, "initial-state_part_in_r²SCAN_eV": 1.94, "final-state_part_in_r²SCAN_eV": -2.54}], "in_r²SCAN": {"bader_charge_without_and_with_the_hole_e": [0.39, -0.66], "species'_gain_of_bader_electrons_with_the_hole": 0.62, "range_of_the_like_atoms'_initial-state_shifts_from_this_one_eV": [-0.02, 0.13], "correction_for_the_hole's_images_already_included_eV": -0.02}}, {"line": "C 1s", "atom": "C8", "which_is": "C in APTES, bonded to 3 H and C", "atoms_like_it_with_itself": 3, "bond_lengths_ang": {"H": [1.09, 1.09, 1.09], "C": [1.5]}, "height_over_the_clean_face's_outermost_heavy_atom_ang": 3.9, "doubt": "With a hole in every cell the work function is under 2 eV, so the species probably draws too many electrons. In one such test, putting the holes twice as far apart cut those by 30%, and the line by 0.11 eV.", "binding_energy_eV": {"r²SCAN": 285.7, "RPBE": 285.67, "PBEsol": 285.59}, "shifts": [{"from": "free APTES's C bonded to 3 H and C", "eV": {"r²SCAN": 0.01, "RPBE": -0.17, "PBEsol": -0.02}, "initial-state_part_in_r²SCAN_eV": 1.95, "final-state_part_in_r²SCAN_eV": -1.94}], "in_r²SCAN": {"bader_charge_without_and_with_the_hole_e": [0.06, -1.11], "species'_gain_of_bader_electrons_with_the_hole": 0.47, "range_of_the_like_atoms'_initial-state_shifts_from_this_one_eV": [-0.15, 0.11], "correction_for_the_hole's_images_already_included_eV": -0.05}}, {"line": "Mo 3d5/2", "atom": "Mo9", "which_is": "surface Mo bonded to 10 Mo, and to O of the species", "atoms_like_it_with_itself": 2, "bond_lengths_ang": {"Mo": "2.70 to 3.17", "species O": [2.27]}, "height_over_the_clean_face's_outermost_heavy_atom_ang": 0.1, "binding_energy_eV": {"r²SCAN": 227.85, "RPBE": 227.83, "PBEsol": 227.84}, "shifts": [{"from": "the substrate's own line", "eV": {"r²SCAN": -0.04, "RPBE": -0.06, "PBEsol": -0.05}, "initial-state_part_in_r²SCAN_eV": 0.1, "final-state_part_in_r²SCAN_eV": -0.14}], "in_r²SCAN": {"bader_charge_without_and_with_the_hole_e": [0.17, -0.27], "correction_for_the_hole's_images_already_included_eV": 0.0}}, {"line": "Mo 3d5/2", "atom": "Mo10", "which_is": "surface Mo bonded to H and 10 Mo", "atoms_like_it_with_itself": 1, "bond_lengths_ang": {"H": [2.1], "Mo": "2.67 to 3.16"}, "height_over_the_clean_face's_outermost_heavy_atom_ang": 0.1, "binding_energy_eV": {"r²SCAN": 227.67, "RPBE": 227.67, "PBEsol": 227.68}, "shifts": [{"from": "the substrate's own line", "eV": {"r²SCAN": -0.22, "RPBE": -0.22, "PBEsol": -0.22}, "initial-state_part_in_r²SCAN_eV": -0.11, "final-state_part_in_r²SCAN_eV": -0.11}], "in_r²SCAN": {"bader_charge_without_and_with_the_hole_e": [-0.02, -0.47], "correction_for_the_hole's_images_already_included_eV": 0.0}}, {"line": "Mo 3d5/2", "atom": "Mo11", "which_is": "surface Mo bonded to 10 Mo, and to N of the species", "atoms_like_it_with_itself": 1, "bond_lengths_ang": {"Mo": "2.72 to 3.16", "species N": [2.3]}, "height_over_the_clean_face's_outermost_heavy_atom_ang": 0.1, "binding_energy_eV": {"r²SCAN": 227.77, "RPBE": 227.75, "PBEsol": 227.76}, "shifts": [{"from": "the substrate's own line", "eV": {"r²SCAN": -0.13, "RPBE": -0.15, "PBEsol": -0.14}, "initial-state_part_in_r²SCAN_eV": 0.02, "final-state_part_in_r²SCAN_eV": -0.15}], "in_r²SCAN": {"bader_charge_without_and_with_the_hole_e": [0.2, -0.24], "correction_for_the_hole's_images_already_included_eV": 0.0}}], "agreement_of_the_functionals": {"shifts_whose_sign_they_agree_on": 6, "shifts_whose_sign_they_disagree_on": 0, "other_shifts_within_0.1_eV_of_zero_in_one_or_more": 5, "their_mean_span": "0.14 eV, or 63% of the shifts' mean size"}, "clean_face's_top_atoms'_binding_energies_in_r²SCAN_eV": ["Mo bonded to 10 Mo, 0.0 Å deep: 227.71", "Mo bonded to 14 Mo, 2.1 Å deep: 228.03"], "structure": {"about": "In Å, with z along the outward normal. The atoms with lines are numbered, and the rest of the species and the slab's nearest atoms follow.", "cell_ang": [[12.963, 0.0, 0.0], [-6.1, 11.862, 0.0], [0.0, 0.0, 25.0]], "atoms": ["Si1 0.00 0.00 0.00", "O2 -0.51 1.52 -0.48", "N3 0.92 -3.46 -0.44", "C4 -1.31 -1.33 0.05", "O5 0.33 0.21 1.61", "C6 -0.38 -3.74 0.21", "C7 2.77 -0.13 0.33", "C8 3.24 -1.36 1.05", "Mo9 1.54 -0.63 -2.71", "Mo10 -1.11 -1.14 -2.77", "Mo11 1.16 -3.33 -2.72", "C -0.98 -2.55 0.94", "C -0.70 2.67 0.40", "C -2.14 2.78 0.83", "C -0.52 0.27 2.75", "C 0.22 -0.28 3.95", "O 1.56 -0.41 -0.45", "H 1.30 -2.57 -0.11", "H 1.60 -4.17 -0.20", "H -1.09 -4.11 -0.55", "H -0.26 -4.58 0.90", "H -1.91 -2.91 1.39", "H -0.32 -2.26 1.76", "H -2.16 -0.79 0.48", "H -1.80 -1.75 -0.88", "H -0.02 2.57 1.24", "H -0.40 3.54 -0.19", "H -2.46 1.90 1.39", "H -2.80 2.87 -0.05", "H -2.28 3.66 1.45", "H -1.44 -0.29 2.58", "H -0.80 1.31 2.94", "H 1.14 0.28 4.12", "H 0.48 -1.33 3.80", "H -0.40 -0.21 4.84", "H 3.51 0.23 -0.39", "H 2.54 0.69 1.02", "H 2.50 -1.71 1.77", "H 4.16 -1.13 1.59", "H 3.48 -2.15 0.33", "Mo -0.76 1.53 -2.70", "Mo -1.53 -3.90 -2.84", "Mo 4.23 -0.09 -2.84", "Mo -2.26 -0.08 -4.94", "Mo 0.02 -2.24 -4.93", "Mo 2.67 -1.72 -4.94", "Mo 2.31 -4.41 -4.96", "Mo 0.39 0.44 -4.94", "Mo 5.74 -7.62 -2.83", "Mo 3.85 -2.81 -2.83", "Mo 1.94 2.10 -2.86", "Mo 0.78 -6.06 -2.84", "Mo -3.83 -1.71 -2.83", "Mo 3.06 -8.17 -2.82", "Mo -0.36 -4.94 -4.94", "Mo 3.05 0.97 -4.95", "Mo -2.65 -2.79 -4.95", "Mo 3.45 -5.49 -2.82", "Mo -3.43 1.00 -2.83", "Mo 4.97 5.28 -2.81", "Mo 4.60 2.61 -2.81"]}, "run_times": ["the ground state of a slab in VASP, in PBEsol and then RPBE and then r²SCAN (125 atoms): 8,429 s on 16 vCPUs (Intel Xeon).", "a core hole of a slab in VASP, in PBEsol and then RPBE and then r²SCAN, 11 runs (125 atoms): 5,272 to 15,299 s each on 16 vCPUs (AMD EPYC, Intel Xeon)."]}